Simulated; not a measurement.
{"formula": "CrSb2", "space_group": "Pnnm", "property": "the elastic constants, and the bulk, shear and Young's moduli, in a hybrid", "method": {"name": "small strains in a hybrid, starting from the crystal as relaxed in B3LYP", "program": "dft", "run_in": "B3LYP", "in_general": "The crystal is strained slightly along each independent direction, in the hybrid that relaxed it and its own magnetic order. Each cell's atoms are relaxed on a coarse k-mesh, and r²SCAN's change of stress on a fine one corrects for that, except in a magnetic or correlated insulator, or where a strain nearly closes r²SCAN's gap. The moduli are Hill's means at 0 K. The DFT code relaxes the crystal and each strained cell's atoms, and gives the stresses. Our own scripts combine them and fit the constants.", "caveats": ["Those differ slightly, which adds to the error of any difference between the runs, and can by itself fail a check."]}, "caution": "Some of these results are doubtful; see the notes after them.", "values": {"bulk_modulus_in_GPa": 54, "shear_modulus_in_GPa": 38, "Young's_modulus_in_GPa": 93}, "structure": {"cell": {"a": 6.222, "b": 7.095, "c": 3.381}, "sites": [["Cr", "2a", 0, 0, 0], ["Sb", "4g", 0.1729, 0.3666, 0]], "relaxed_in": "B3LYP", "starting_structure": "a measured one from the Crystallography Open Database"}, "notes_on_the_results": {"notes": ["The DFT code strained the relaxed crystal in B3LYP. Its largest moment is 3.37 μB. Its stresses are corrected for a coarse k-mesh by runs of r²SCAN. r²SCAN has next to no gap there, so that correction is rough. With unscreened exchange a metal's shear constants may be further off. HSE06 is poor for d metals. In a magnetic alloy or element, B3LYP has several states of the d orbitals, and one of lower symmetry may lie below this one. In our tests in HSE06 one did in four of eight such metals, by 0.04 to 0.21 eV per atom.", "Elastic constants in GPa (atoms relaxed under strains of about 2%, x along a and y in the plane of a and b, averaged over magnetic domains): C₁₁ = 101, C₁₂ = 22.6, C₁₃ = 39.7, C₂₂ = 124, C₂₃ = 22.0, C₃₃ = 95.6, C₄₄ = 27.1, C₅₅ = 38.5, C₆₆ = 54.7.", "A polycrystal, by Hill's mean: bulk modulus 54.3 GPa, shear modulus 38.3 GPa, Young's modulus 93.1 GPa, Poisson's ratio 0.21.", "With 24 k-points on the coarse mesh in place of 20, the bulk and shear moduli are 54.7 and 38.1 GPa, and single strains' stiffnesses move by up to 12%.", "Held at the hybrid's lattice and not its own, and with its atoms relaxed, r²SCAN gives a bulk modulus of 49.3 GPa and a shear modulus of 38.8 GPa."], "on_the_method": {"caveats": ["The DFT code strained the relaxed crystal in B3LYP. Its largest moment is 3.37 μB. Its stresses are corrected for a coarse k-mesh by runs of r²SCAN.", "With 24 k-points on the coarse mesh in place of 20, the bulk and shear moduli are 54.7 and 38.1 GPa, and single strains' stiffnesses move by up to 12%.", "r²SCAN has next to no gap there, so that correction is rough. With unscreened exchange a metal's shear constants may be further off. HSE06 is poor for d metals. In a magnetic alloy or element, B3LYP has several states of the d orbitals, and one of lower symmetry may lie below this one. In our tests in HSE06 one did in four of eight such metals, by 0.04 to 0.21 eV per atom."]}}, "run_times": {"this_calculation": ["r²SCAN relaxation in a fixed cell for the elastic constants, 9 runs (12 atoms, 504 k-points, spin-polarised): from 1.9 min (3 steps) to 4.8 min (5 steps) on 16 vCPUs, summing to 31 min.", "B3LYP relaxation in a fixed cell for the elastic constants, 9 runs (12 atoms, 20 k-points, spin-polarised): from 4.7 min (4 steps) to 15 min (5 steps) on 16 vCPUs, summing to 83 min.", "r²SCAN single point for the elastic constants, 17 runs (12 atoms, spin-polarised): from 6 s (20 k-points) to 12 s (24 k-points) on 4 vCPUs (Intel Xeon), summing to 2.8 min.", "r²SCAN single point for the elastic constants, 9 runs (12 atoms, 504 k-points, spin-polarised): 29 to 87 s each on 16 vCPUs, summing to 8.6 min.", "B3LYP single point for the elastic constants, 8 runs (12 atoms, 24 k-points, spin-polarised): 2.2 to 15 min each on 16 vCPUs, summing to 43 min.", "Together these used 44 vCPU-hours."]}}